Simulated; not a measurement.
{"material": "amorphous Si₁O₁.₄₅N₀.₃₆ on SiGe", "family": "amorphous insulators on silicon, germanium and other cubic channels", "design": {"channel": "SiGe", "host": "Si", "guest": "Si", "share": 0.3, "nitrogen": 0.2}, "what": "one periodic stack of amorphous Si₁O₁.₄₅N₀.₃₆ and SiGe(001), with two interfaces", "formula": "Ge44N20O84Si93", "method": "A stack is periodic, with two abrupt interfaces on SiGe(001), and has no native oxide, interlayer, hydrogen or fixed charge. The insulator has just enough extra anions to take the electrons of the faces' cut bonds. The channel is an unstrained, ordered cell of eight atoms, and not a random alloy. The insulator was melted and quenched between the faces by the learned potential PET-MAD, with every mass set to 25 u, under restraints that keep the channel whole, its back bonds free of anions, the anions apart and the film unpolarised. Then r²SCAN relaxed it for up to about eight steps at one k-point, with the channel's inner planes held, and lined up the two sides by the potentials at their atoms. The insulator's edges are medians over 6 cells of the glass alone, which PET-MAD quenched and r²SCAN relaxed. They are from PBE0 with 1/ε∞ of exact exchange, in one snapshot of PET-MAD's zero-point and 300 K vibrations. The channel's edges are HSE06's at r²SCAN's lattice, with the valence edge raised as spin–orbit coupling raises r²SCAN's. The code is our DFT code, but for the channel's lattice and spin–orbit shift and the glass's ε∞, which are VASP's.", "check_against_measurements": {"summary": "This method failed its check, against internal photoemission from one group on 12 channels and photoemission from seven groups on silicon. Between channels, a change in the insulator's conduction edge over the channel's valence edge was 0.68 eV off (root mean square), where 0.5 was allowed and predicting no change gives 0.70. A change of insulator was 0.69 eV off for electrons, against 0.64, and 0.87 for holes, against 0.92. Without silica, both were about twice as far off as predicting no change. Against internal photoemission, the conduction edges of insulators other than silica lay 0.5 eV too low on silicon, on average, and 0.5 eV too high on germanium. Barriers for holes were 0.7 eV too high on average, and Al₂O₃'s and HfO₂'s on silicon 0.9 to 2.3 eV too high. Nine of the alloy channels weren't compared, SiGe among them. The channel's gap, which the barrier for electrons subtracts, is unchecked, as are the density, the permittivity and the bonds.", "properties": {}}, "caveats": ["The potential feels no long-range field, and it sets where the ions near the interface end up, and so the interface's dipole. Melting eight pairs again in r²SCAN moved their mean barriers by up to 0.7 eV, and the standard errors leave that out.", "A stack has a gap if r²SCAN gives it over 0.3 eV at its one k-point. The others are averaged in, and the mean is unsound if they are the majority.", "By our own rule, a cell is partly crystallised if its cations' strongest Bragg peak is over half a perfect crystal's. Glassy ones have 0.15 to 0.4 of it, and some lie between.", "The hybrid's gaps of these glasses can miss those of real films by about 2 eV either way. Silica's is 9.9 eV against a measured 8.9 (Afanas'ev and Stesmans, 2000)."], "this_stack": {"electron_barrier_ev": 3.265, "hole_barrier_ev": 3.258, "r2scan_gap_at_one_k_point_ev": 0.397}, "mean_of_all_stacks": {"electron_barrier_ev": null, "hole_barrier_ev": null, "percent_with_a_gap": 40.0}, "partly_crystallised": false, "strongest_bragg_peak_of_the_cations": 0.211, "mean_atom_of_the_channel_faces": {"bonds_to_insulator_anions": 1.625, "bonds_to_insulator_cations": 0.062, "bonds_along_the_face": 0.0, "share_with_under_four_bonds": 0.312}, "largest_force_left_ev_angstrom": 0.082, "quench_ps": 13.8, "structure_from_learned_potential": {"lattice_angstrom": [[11.106, 0.0, 0.0], [0.0, 11.106, 0.0], [0.0, 0.0, 33.794]], "sites_fractional": [["Si", 0.0434, 0.038, 0.4112], ["Ge", 0.2521, 0.2432, 0.4041], ["Si", 0.0282, 0.5404, 0.4144], ["Ge", 0.253, 0.7462, 0.409], ["Si", 0.5481, 0.9961, 0.4252], ["Ge", 0.7271, 0.2115, 0.4106], ["Si", 0.4592, 0.4481, 0.4228], ["Ge", 0.7155, 0.7079, 0.4159], ["Si", 0.1206, 0.3856, 0.3716], ["Ge", 0.4015, 0.11, 0.3738], ["Si", 0.1302, 0.8847, 0.3699], ["Ge", 0.3893, 0.6089, 0.3739], ["Si", 0.6089, 0.3664, 0.376], ["Ge", 0.8862, 0.1223, 0.3709], ["Si", 0.6361, 0.8704, 0.3744], ["Ge", 0.8778, 0.6341, 0.3727], ["Si", 0.0038, 0.2559, 0.3297], ["Ge", 0.2576, 0.0048, 0.3293], ["Si", 0.0044, 0.7542, 0.3297], ["Ge", 0.2482, 0.5039, 0.3293], ["Si", 0.5023, 0.2469, 0.3296], ["Ge", 0.7477, 0.9989, 0.3301], ["Si", 0.5074, 0.7489, 0.3322], ["Ge", 0.7447, 0.497, 0.3331], ["Si", 0.1223, 0.125, 0.2876], ["Ge", 0.3778, 0.375, 0.2876], ["Si", 0.1223, 0.625, 0.2876], ["Ge", 0.3778, 0.875, 0.2876], ["Si", 0.6223, 0.125, 0.2876], ["Ge", 0.8778, 0.375, 0.2876], ["Si", 0.6223, 0.625, 0.2876], ["Ge", 0.8778, 0.875, 0.2876], ["Si", 0.0027, 0.0, 0.2465], ["Ge", 0.2472, 0.25, 0.2465], ["Si", 0.0027, 0.5, 0.2465], ["Ge", 0.2472, 0.75, 0.2465], ["Si", 0.5027, 0.0, 0.2465], ["Ge", 0.7472, 0.25, 0.2465], ["Si", 0.5027, 0.5, 0.2465], ["Ge", 0.7472, 0.75, 0.2465], ["Si", 0.1223, 0.375, 0.2054], ["Ge", 0.3778, 0.125, 0.2054], ["Si", 0.1223, 0.875, 0.2054], ["Ge", 0.3778, 0.625, 0.2054], ["Si", 0.6223, 0.375, 0.2054], ["Ge", 0.8778, 0.125, 0.2054], ["Si", 0.6223, 0.875, 0.2054], ["Ge", 0.8778, 0.625, 0.2054], ["Si", 0.0027, 0.25, 0.1643], ["Ge", 0.2472, 0.0, 0.1643], ["Si", 0.0027, 0.75, 0.1643], ["Ge", 0.2472, 0.5, 0.1643], ["Si", 0.5027, 0.25, 0.1643], ["Ge", 0.7472, 0.0, 0.1643], ["Si", 0.5027, 0.75, 0.1643], ["Ge", 0.7472, 0.5, 0.1643], ["Si", 0.1223, 0.125, 0.1232], ["Ge", 0.3778, 0.375, 0.1232], ["Si", 0.1223, 0.625, 0.1232], ["Ge", 0.3778, 0.875, 0.1232], ["Si", 0.6223, 0.125, 0.1232], ["Ge", 0.8778, 0.375, 0.1232], ["Si", 0.6223, 0.625, 0.1232], ["Ge", 0.8778, 0.875, 0.1232], ["Si", 0.0015, 0.0011, 0.0867], ["Ge", 0.252, 0.2431, 0.0834], ["Si", 0.0027, 0.5012, 0.0804], ["Ge", 0.2498, 0.7505, 0.0856], ["Si", 0.5038, 0.0044, 0.0819], ["Ge", 0.7578, 0.2396, 0.0804], ["Si", 0.5075, 0.4978, 0.084], ["Ge", 0.7531, 0.7491, 0.0798], ["Si", 0.119, 0.3581, 0.044], ["Ge", 0.3922, 0.1348, 0.0398], ["Si", 0.1359, 0.8912, 0.0513], ["Ge", 0.3781, 0.6303, 0.0458], ["Si", 0.6246, 0.3669, 0.0444], ["Ge", 0.892, 0.1046, 0.0392], ["Si", 0.6218, 0.8825, 0.0404], ["Ge", 0.8948, 0.6363, 0.0354], ["Si", 0.0373, 0.21, 0.9996], ["Ge", 0.255, 0.0022, 0.0055], ["Si", 0.0406, 0.7826, 0.004], ["Ge", 0.2646, 0.4772, 0.0115], ["Si", 0.4813, 0.2916, 0.9977], ["Ge", 0.7596, 0.9781, 0.9933], ["Si", 0.5224, 0.7318, 0.0074], ["Ge", 0.727, 0.5175, 0.006], ["O", 0.1456, 0.321, 0.5954], ["O", 0.216, 0.542, 0.6036], ["O", 0.7419, 0.1176, 0.964], ["N", 0.9493, 0.8339, 0.8963], ["O", 0.3384, 0.5517, 0.668], ["Si", 0.8921, 0.6321, 0.5796], ["O", 0.8398, 0.327, 0.64], ["O", 0.0405, 0.8892, 0.523], ["N", 0.9754, 0.3978, 0.7183], ["N", 0.3662, 0.4269, 0.7367], ["O", 0.9937, 0.3527, 0.5309], ["O", 0.9135, 0.7436, 0.7701], ["O", 0.4708, 0.9232, 0.7376], ["N", 0.3666, 0.3134, 0.482], ["N", 0.1515, 0.1209, 0.979], ["N", 0.2035, 0.4893, 0.9599], ["N", 0.2332, 0.4156, 0.7467], ["O", 0.7876, 0.5206, 0.6846], ["O", 0.276, 0.0804, 0.4675], ["Si", 0.4856, 0.3703, 0.5865], ["N", 0.3556, 0.3314, 0.4397], ["Si", 0.684, 0.6175, 0.6953], ["O", 0.8252, 0.5155, 0.5977], ["O", 0.9761, 0.5299, 0.4606], ["O", 0.1516, 0.7066, 0.9846], ["O", 0.1219, 0.6641, 0.9083], ["Si", 0.2457, 0.6588, 0.6837], ["Si", 0.5156, 0.0998, 0.5546], ["Si", 0.9226, 0.3979, 0.7702], ["Si", 0.0964, 0.7915, 0.8853], ["O", 0.3739, 0.0294, 0.7984], ["N", 0.5094, 0.5085, 0.4646], ["O", 0.7761, 0.6731, 0.9176], ["O", 0.7035, 0.9241, 0.6251], ["O", 0.5135, 0.0169, 0.5949], ["Si", 0.1598, 0.6756, 0.6047], ["Si", 0.7822, 0.1948, 0.6604], ["Si", 0.7969, 0.6556, 0.7749], ["O", 0.4173, 0.9483, 0.8668], ["O", 0.7091, 0.6804, 0.7374], ["Si", 0.2739, 0.3868, 0.9303], ["O", 0.7329, 0.4735, 0.9545], ["O", 0.8184, 0.2851, 0.7747], ["O", 0.2209, 0.5911, 0.802], ["O", 0.202, 0.7392, 0.6467], ["O", 0.8178, 0.9282, 0.8063], ["N", 0.6598, 0.0954, 0.4462], ["O", 0.8126, 0.9575, 0.4986], ["O", 0.9787, 0.1664, 0.5635], ["N", 0.472, 0.9217, 0.4587], ["O", 0.3456, 0.6708, 0.9367], ["Si", 0.2405, 0.1714, 0.9407], ["Si", 0.6047, 0.0259, 0.6312], ["O", 0.1971, 0.7696, 0.5704], ["N", 0.4624, 0.46, 0.5488], ["Si", 0.8636, 0.1864, 0.9342], ["O", 0.2549, 0.3895, 0.8353], ["O", 0.4407, 0.1709, 0.7203], ["O", 0.852, 0.9411, 0.7285], ["O", 0.1274, 0.5909, 0.7018], ["O", 0.5511, 0.0143, 0.6752], ["Si", 0.4409, 0.2939, 0.7481], ["O", 0.5616, 0.0891, 0.908], ["N", 0.6237, 0.6442, 0.9848], ["O", 0.998, 0.89, 0.9741], ["O", 0.3732, 0.3653, 0.6185], ["Si", 0.1262, 0.4423, 0.7081], ["Si", 0.9054, 0.8897, 0.77], ["O", 0.7143, 0.8614, 0.8742], ["Si", 0.7756, 0.8044, 0.6344], ["O", 0.1189, 0.1593, 0.4206], ["N", 0.7549, 0.2755, 0.7018], ["O", 0.8766, 0.0881, 0.6665], ["O", 0.823, 0.1921, 0.4988], ["O", 0.8302, 0.5159, 0.7767], ["N", 0.3708, 0.7956, 0.798], ["O", 0.6483, 0.1014, 0.7448], ["O", 0.6141, 0.404, 0.6117], ["Si", 0.2804, 0.7006, 0.8248], ["O", 0.5574, 0.598, 0.9076], ["Si", 0.9213, 0.9634, 0.6867], ["Si", 0.7026, 0.2421, 0.7479], ["Si", 0.7292, 0.0777, 0.4925], ["O", 0.7241, 0.7104, 0.8134], ["O", 0.3703, 0.6533, 0.8602], ["Si", 0.1821, 0.4475, 0.7959], ["O", 0.3265, 0.2797, 0.9617], ["O", 0.5818, 0.3213, 0.7589], ["O", 0.1372, 0.636, 0.4199], ["Si", 0.1324, 0.9799, 0.7394], ["Si", 0.9812, 0.6404, 0.492], ["O", 0.9187, 0.7609, 0.4724], ["N", 0.1962, 0.2756, 0.9048], ["Si", 0.161, 0.8022, 0.5251], ["O", 0.9509, 0.0711, 0.9241], ["Si", 0.0092, 0.9397, 0.9282], ["N", 0.0406, 0.4072, 0.7983], ["O", 0.1925, 0.1059, 0.7527], ["O", 0.6757, 0.1554, 0.6317], ["O", 0.8953, 0.8477, 0.659], ["Si", 0.8021, 0.8133, 0.9086], ["O", 0.7732, 0.8844, 0.9502], ["O", 0.1692, 0.781, 0.8446], ["O", 0.5588, 0.5452, 0.7012], ["O", 0.9478, 0.2643, 0.9652], ["O", 0.3915, 0.1994, 0.8673], ["O", 0.4179, 0.4225, 0.0048], ["Si", 0.3643, 0.8219, 0.7469], ["Si", 0.8855, 0.2521, 0.5372], ["O", 0.1187, 0.6756, 0.5046], ["O", 0.3631, 0.2492, 0.7856], ["Si", 0.4386, 0.9181, 0.8198], ["Si", 0.8504, 0.3922, 0.6893], ["Si", 0.4164, 0.5499, 0.7091], ["O", 0.2749, 0.8623, 0.5036], ["O", 0.998, 0.9807, 0.4525], ["Si", 0.3627, 0.9705, 0.4872], ["N", 0.3972, 0.0739, 0.5254], ["O", 0.6898, 0.7178, 0.6612], ["Si", 0.257, 0.2609, 0.8571], ["Si", 0.67, 0.596, 0.9376], ["O", 0.5824, 0.9106, 0.8139], ["O", 0.7773, 0.3034, 0.5646], ["O", 0.5586, 0.2644, 0.9583], ["O", 0.6406, 0.0771, 0.5305], ["O", 0.331, 0.0661, 0.9271], ["Si", 0.0897, 0.2656, 0.556], ["Si", 0.4271, 0.0754, 0.8902], ["O", 0.8083, 0.7441, 0.5926], ["N", 0.7635, 0.2487, 0.9053], ["Si", 0.7089, 0.8516, 0.8264], ["O", 0.0616, 0.9839, 0.6976], ["O", 0.0159, 0.6539, 0.6031], ["O", 0.1712, 0.3845, 0.6662], ["Si", 0.2043, 0.6367, 0.9461], ["O", 0.1951, 0.158, 0.8295], ["Si", 0.3085, 0.1796, 0.5019], ["Si", 0.2772, 0.1336, 0.7902], ["Si", 0.4517, 0.4336, 0.5021], ["O", 0.1955, 0.2146, 0.5291], ["Si", 0.4143, 0.5961, 0.9008], ["Si", 0.2334, 0.4077, 0.6223], ["Si", 0.5269, 0.0509, 0.7207], ["Si", 0.9414, 0.8996, 0.4871], ["O", 0.9065, 0.6149, 0.5327], ["O", 0.1454, 0.9092, 0.9121], ["O", 0.3756, 0.4551, 0.9051], ["N", 0.3556, 0.692, 0.7204], ["O", 0.236, 0.8812, 0.7351], ["O", 0.5095, 0.2331, 0.5722], ["Si", 0.7541, 0.3923, 0.6009], ["O", 0.0395, 0.9435, 0.7748], ["Si", 0.6475, 0.189, 0.9287]]}, "structure_after_r2scan": {"lattice_angstrom": [[11.106, 0.0, 0.0], [0.0, 11.106, 0.0], [0.0, 0.0, 33.794]], "sites_fractional": [["Si", 0.0338, 0.0323, 0.4072], ["Ge", 0.2502, 0.2373, 0.401], ["Si", 0.025, 0.5352, 0.4096], ["Ge", 0.2446, 0.731, 0.3972], ["Si", 0.5299, 0.9919, 0.4187], ["Ge", 0.7152, 0.2005, 0.4055], ["Si", 0.4605, 0.4406, 0.4182], ["Ge", 0.7141, 0.6994, 0.4167], ["Si", 0.1202, 0.38, 0.3697], ["Ge", 0.3985, 0.1087, 0.3709], ["Si", 0.1245, 0.8828, 0.3669], ["Ge", 0.3987, 0.6038, 0.3709], ["Si", 0.6087, 0.3595, 0.3729], ["Ge", 0.8814, 0.1204, 0.3682], ["Si", 0.6333, 0.8629, 0.3742], ["Ge", 0.8738, 0.6313, 0.371], ["Si", 0.0014, 0.254, 0.3284], ["Ge", 0.2554, 0.003, 0.3278], ["Si", 0.9996, 0.7496, 0.3284], ["Ge", 0.2456, 0.5027, 0.3285], ["Si", 0.4985, 0.244, 0.3275], ["Ge", 0.7407, 0.995, 0.3296], ["Si", 0.5074, 0.7499, 0.3301], ["Ge", 0.7431, 0.4948, 0.3315], ["Si", 0.1223, 0.125, 0.2876], ["Ge", 0.3778, 0.375, 0.2876], ["Si", 0.1223, 0.625, 0.2876], ["Ge", 0.3778, 0.875, 0.2876], ["Si", 0.6223, 0.125, 0.2876], ["Ge", 0.8778, 0.375, 0.2876], ["Si", 0.6223, 0.625, 0.2876], ["Ge", 0.8778, 0.875, 0.2876], ["Si", 0.0027, 0.0, 0.2465], ["Ge", 0.2472, 0.25, 0.2465], ["Si", 0.0027, 0.5, 0.2465], ["Ge", 0.2472, 0.75, 0.2465], ["Si", 0.5027, 0.0, 0.2465], ["Ge", 0.7472, 0.25, 0.2465], ["Si", 0.5027, 0.5, 0.2465], ["Ge", 0.7472, 0.75, 0.2465], ["Si", 0.1223, 0.375, 0.2054], ["Ge", 0.3778, 0.125, 0.2054], ["Si", 0.1223, 0.875, 0.2054], ["Ge", 0.3778, 0.625, 0.2054], ["Si", 0.6223, 0.375, 0.2054], ["Ge", 0.8778, 0.125, 0.2054], ["Si", 0.6223, 0.875, 0.2054], ["Ge", 0.8778, 0.625, 0.2054], ["Si", 0.0027, 0.25, 0.1643], ["Ge", 0.2472, 0.0, 0.1643], ["Si", 0.0027, 0.75, 0.1643], ["Ge", 0.2472, 0.5, 0.1643], ["Si", 0.5027, 0.25, 0.1643], ["Ge", 0.7472, 0.0, 0.1643], ["Si", 0.5027, 0.75, 0.1643], ["Ge", 0.7472, 0.5, 0.1643], ["Si", 0.1223, 0.125, 0.1232], ["Ge", 0.3778, 0.375, 0.1232], ["Si", 0.1223, 0.625, 0.1232], ["Ge", 0.3778, 0.875, 0.1232], ["Si", 0.6223, 0.125, 0.1232], ["Ge", 0.8778, 0.375, 0.1232], ["Si", 0.6223, 0.625, 0.1232], ["Ge", 0.8778, 0.875, 0.1232], ["Si", 0.0004, 0.0005, 0.0853], ["Ge", 0.2496, 0.2444, 0.0825], ["Si", 0.0004, 0.4997, 0.079], ["Ge", 0.2458, 0.7527, 0.0845], ["Si", 0.499, 0.0087, 0.0809], ["Ge", 0.7556, 0.2403, 0.0798], ["Si", 0.5022, 0.5007, 0.083], ["Ge", 0.7504, 0.7485, 0.0797], ["Si", 0.1116, 0.3508, 0.0412], ["Ge", 0.3784, 0.1307, 0.037], ["Si", 0.1335, 0.8929, 0.048], ["Ge", 0.3634, 0.6237, 0.0428], ["Si", 0.6231, 0.3715, 0.0435], ["Ge", 0.8826, 0.0978, 0.0372], ["Si", 0.6143, 0.8777, 0.0403], ["Ge", 0.8861, 0.6353, 0.0337], ["Si", 0.0271, 0.1981, 0.9962], ["Ge", 0.256, 0.9874, 0.9982], ["Si", 0.0288, 0.7808, 0.0027], ["Ge", 0.2564, 0.4662, 0.0069], ["Si", 0.4825, 0.2886, 0.9993], ["Ge", 0.7477, 0.9674, 0.9899], ["Si", 0.5115, 0.728, 0.0074], ["Ge", 0.7172, 0.5204, 0.0023], ["O", 0.1316, 0.3255, 0.5867], ["O", 0.1995, 0.5429, 0.5952], ["O", 0.7256, 0.1095, 0.9623], ["N", 0.9272, 0.8269, 0.8926], ["O", 0.314, 0.548, 0.6604], ["Si", 0.8757, 0.6296, 0.5724], ["O", 0.8205, 0.3209, 0.6321], ["O", 0.0159, 0.8829, 0.5192], ["N", 0.9535, 0.3919, 0.7095], ["N", 0.3461, 0.4183, 0.7271], ["O", 0.9743, 0.35, 0.5225], ["O", 0.8906, 0.7329, 0.7606], ["O", 0.4465, 0.9153, 0.7294], ["N", 0.3557, 0.3205, 0.4774], ["N", 0.1354, 0.1078, 0.9736], ["N", 0.1861, 0.4829, 0.9563], ["N", 0.2133, 0.4133, 0.7383], ["O", 0.7653, 0.516, 0.6744], ["O", 0.2664, 0.0933, 0.4592], ["Si", 0.469, 0.3734, 0.5799], ["N", 0.3507, 0.3328, 0.4343], ["Si", 0.6622, 0.6127, 0.6869], ["O", 0.8169, 0.5074, 0.5892], ["O", 0.9686, 0.5271, 0.4549], ["O", 0.1336, 0.703, 0.9807], ["O", 0.0981, 0.6524, 0.9048], ["Si", 0.2236, 0.6557, 0.6778], ["Si", 0.4961, 0.1013, 0.5483], ["Si", 0.9017, 0.3909, 0.7619], ["Si", 0.0732, 0.7802, 0.8823], ["O", 0.363, 0.0261, 0.7906], ["N", 0.5086, 0.5038, 0.4595], ["O", 0.7496, 0.6677, 0.912], ["O", 0.6759, 0.9165, 0.6133], ["O", 0.4868, 0.0236, 0.589], ["Si", 0.1451, 0.6769, 0.5981], ["Si", 0.7601, 0.1904, 0.653], ["Si", 0.7739, 0.646, 0.767], ["O", 0.4016, 0.9476, 0.8603], ["O", 0.685, 0.6715, 0.7296], ["Si", 0.2496, 0.3797, 0.9253], ["O", 0.7131, 0.4715, 0.9512], ["O", 0.7997, 0.2766, 0.7657], ["O", 0.2047, 0.5847, 0.7954], ["O", 0.1836, 0.7382, 0.6404], ["O", 0.7946, 0.9156, 0.7984], ["N", 0.6436, 0.0894, 0.4402], ["O", 0.7926, 0.9496, 0.4902], ["O", 0.9638, 0.1659, 0.5565], ["N", 0.4435, 0.918, 0.45], ["O", 0.3215, 0.667, 0.9314], ["Si", 0.2194, 0.1659, 0.9355], ["Si", 0.5839, 0.0214, 0.6241], ["O", 0.1872, 0.771, 0.5638], ["N", 0.4467, 0.4698, 0.5436], ["Si", 0.8474, 0.1774, 0.9322], ["O", 0.2331, 0.3794, 0.8272], ["O", 0.4209, 0.1633, 0.7116], ["O", 0.8296, 0.932, 0.7207], ["O", 0.1027, 0.5878, 0.6937], ["O", 0.5372, 0.0057, 0.6685], ["Si", 0.4196, 0.2862, 0.7398], ["O", 0.5415, 0.0887, 0.9037], ["N", 0.6082, 0.6457, 0.9809], ["O", 0.9734, 0.88, 0.9714], ["O", 0.3558, 0.3635, 0.6111], ["Si", 0.1042, 0.439, 0.7009], ["Si", 0.8825, 0.8789, 0.7624], ["O", 0.6951, 0.8519, 0.8674], ["Si", 0.753, 0.8021, 0.6262], ["O", 0.1089, 0.1557, 0.4118], ["N", 0.7298, 0.2729, 0.6934], ["O", 0.8539, 0.0839, 0.6593], ["O", 0.8063, 0.1846, 0.4925], ["O", 0.8063, 0.506, 0.7665], ["N", 0.342, 0.7933, 0.7921], ["O", 0.6286, 0.0949, 0.7367], ["O", 0.599, 0.4024, 0.6043], ["Si", 0.2575, 0.6945, 0.8203], ["O", 0.5325, 0.5888, 0.9044], ["Si", 0.8999, 0.9595, 0.6797], ["Si", 0.6812, 0.2357, 0.7401], ["Si", 0.7109, 0.0718, 0.4869], ["O", 0.7044, 0.6983, 0.806], ["O", 0.3519, 0.6507, 0.8548], ["Si", 0.1639, 0.442, 0.7884], ["O", 0.2999, 0.2748, 0.9562], ["O", 0.5606, 0.315, 0.7503], ["O", 0.1375, 0.6284, 0.4161], ["Si", 0.111, 0.9714, 0.7325], ["Si", 0.9678, 0.6388, 0.4861], ["O", 0.9069, 0.7582, 0.4641], ["N", 0.1745, 0.2684, 0.8982], ["Si", 0.1423, 0.804, 0.5198], ["O", 0.9316, 0.0612, 0.9206], ["Si", 0.9891, 0.9296, 0.9256], ["N", 0.0217, 0.4046, 0.7883], ["O", 0.1749, 0.0943, 0.7465], ["O", 0.6567, 0.1499, 0.6232], ["O", 0.8727, 0.8492, 0.6496], ["Si", 0.779, 0.8071, 0.9037], ["O", 0.7468, 0.8815, 0.9444], ["O", 0.1431, 0.7688, 0.8406], ["O", 0.5361, 0.5404, 0.6899], ["O", 0.9361, 0.2539, 0.962], ["O", 0.3733, 0.1958, 0.8599], ["O", 0.4093, 0.4156, 0.9979], ["Si", 0.3403, 0.8152, 0.7409], ["Si", 0.8681, 0.2488, 0.5306], ["O", 0.1039, 0.6771, 0.4985], ["O", 0.341, 0.2432, 0.7769], ["Si", 0.4184, 0.9122, 0.8139], ["Si", 0.8277, 0.3882, 0.6815], ["Si", 0.3955, 0.5441, 0.7012], ["O", 0.2437, 0.8738, 0.4947], ["O", 0.9895, 0.9791, 0.4491], ["Si", 0.3414, 0.9756, 0.4799], ["N", 0.3792, 0.0749, 0.5182], ["O", 0.6691, 0.7161, 0.6535], ["Si", 0.2363, 0.2539, 0.8513], ["Si", 0.6462, 0.592, 0.9341], ["O", 0.5605, 0.8936, 0.8061], ["O", 0.7579, 0.3002, 0.5567], ["O", 0.5419, 0.2546, 0.9571], ["O", 0.6201, 0.0695, 0.524], ["O", 0.3083, 0.0626, 0.9193], ["Si", 0.0726, 0.2673, 0.5486], ["Si", 0.409, 0.0744, 0.8845], ["O", 0.7873, 0.7374, 0.5851], ["N", 0.747, 0.2381, 0.9031], ["Si", 0.6879, 0.8389, 0.8199], ["O", 0.04, 0.9807, 0.6905], ["O", 0.0013, 0.6585, 0.5937], ["O", 0.149, 0.3836, 0.658], ["Si", 0.1827, 0.6296, 0.9428], ["O", 0.1781, 0.1488, 0.8231], ["Si", 0.2956, 0.1866, 0.496], ["Si", 0.2598, 0.1255, 0.784], ["Si", 0.4428, 0.4388, 0.4975], ["O", 0.176, 0.217, 0.5203], ["Si", 0.3899, 0.5909, 0.8962], ["Si", 0.2168, 0.4103, 0.6157], ["Si", 0.506, 0.0427, 0.7138], ["Si", 0.9244, 0.8954, 0.4817], ["O", 0.8876, 0.6146, 0.525], ["O", 0.1245, 0.8964, 0.9091], ["O", 0.3456, 0.4511, 0.8982], ["N", 0.3351, 0.6853, 0.7136], ["O", 0.2122, 0.8706, 0.7261], ["O", 0.4925, 0.2397, 0.5612], ["Si", 0.7388, 0.3887, 0.5937], ["O", 0.0168, 0.9324, 0.7669], ["Si", 0.6302, 0.1815, 0.9269]]}, "definitions": "The barrier for holes is the channel's valence edge less the insulator's, and that for electrons is the insulator's conduction edge less the channel's. By our own rule, the glass's valence edge passes over one filled level for every 20 anions, which in oxides usually puts it 0.2 to 0.7 eV under the highest, and with nitrogen can put it further. Its conduction edge passes over up to as many empty levels that are spread over fewer than ten atoms.", "notes_on_the_results": {"why_null": "Most of this design's stacks have no gap, so charge can cross their interfaces and pin the line-up. The mean barriers are left null, as are those of each stack with no gap."}, "run_times": ["r²SCAN and HSE06 on the channel's crystal in our DFT code (8 atoms): 40 s on 16 vCPUs (AMD EPYC).", "melt, quench and vibrations of the glass with PET-MAD, 6 runs (121 atoms): 1,526 to 1,768 s each on 4 vCPUs (Intel Xeon).", "r²SCAN relaxation of the glass in our DFT code, 6 runs (121 atoms): 119 to 493 s each on 16 vCPUs (AMD EPYC, Intel Xeon).", "levels of the glass in our DFT code, once with HSE06 and twice with dielectric-dependent PBE0, 6 runs (121 atoms): 172 to 542 s each on 16 vCPUs (AMD EPYC, Intel Xeon).", "melt and quench of the insulator on the channel with PET-MAD, 10 runs (241 atoms): 733 to 1,378 s each on 16 vCPUs (AMD EPYC, Intel Xeon).", "r²SCAN relaxation of the stack in our DFT code, 10 runs (241 atoms): 123 to 526 s each on 16 vCPUs (AMD EPYC, Intel Xeon)."]}